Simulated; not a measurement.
{"formula": "In2TeS4", "space_group": "I4/m", "property": "vacancy", "of": {"defect": "Te vacancy", "charge": 0}, "method": {"name": "r²SCAN+rVV10 supercell, relaxed in a fixed cell", "program": "dft", "known_error": "In 25 pure metals the vacancy's energy was 0.3 eV from the measured one on average and up to 1.1 eV off, and five vacancies other than O's in compounds with a gap were 0.2 to 1.1 eV too low; no alloy or metallic compound was checked, and of magnetic compounds only two oxides, whose O vacancies were 0.3 and 0.9 eV too high."}, "notes": ["It is in a supercell of 63 atoms that repeats every 11.4 Å.", "Only the neutral defect was calculated, though in a crystal with a gap a charged one may cost less.", "The values leave out spin–orbit coupling.", "The remaining notes are on the crystal's structure and ground state.", "The gap in r²SCAN+rVV10 is typically 20 to 30% too narrow, by our tests."], "caution": "Some of these results are doubtful; see the notes after them.", "structure": {"cell": {"a": 7.276, "c": 6.757}, "sites": [["In", "4d", 0, 0.5, 0.25], ["Te", "2a", 0, 0, 0], ["S", "8h", 0.1811, 0.3242, 0]], "relaxed_in": "r²SCAN+rVV10", "starting_structure": "a calculated one from the Alexandria database"}, "values": {"formation_energy_with_its_atom_put_in_its_element_eV": 1.93, "element_as": "trigonal Te (space group P3_121)", "change_of_net_moment_muB": 0.0}, "ground_state": {"method": "r²SCAN+rVV10", "program": "dft", "energy_above_hull_meV_per_atom": 48, "magnetic_order": "none"}, "notes_on_the_results": {"notes": ["With no atom moved, it would take 2.45 eV in a run without spin, and perhaps far less with spin. In the unrelaxed cell, electrons or holes crowd the bands, for which our own rough estimate has taken 0.31 eV off. Without such corrections, relaxing gains 0.83 eV.", "Relaxing moves the nearest atoms: 4 S by between 1.15 Å inwards and 0.16 Å outwards. That counts only the distance from the site, and the whole move is up to 1.79 Å. The only distance that shortens by 0.4 Å or more, to under 3.6 Å, is S–S, from 3.82 to 2.12 Å.", "The crystal's gap in r²SCAN+rVV10 is 1.85 eV, and the vacancy leaves no level deep in it, and no free electrons or holes.", "A learned potential (PET-OMat) gave DFT its first guess, and found no other low minimum by pushing the atoms around this vacancy. Three further starting structures for DFT had a new bond or two between the vacancy's anions, or one anion moved into the empty site. One of the first kind gave the lowest form. Also relaxed: the same site from its first guess, 0.24 eV higher (its largest move is In's 0.23 Å); the same site from a starting structure with bonded anions, 0.29 eV higher (its largest move is Te's 0.41 Å).", "The crystal lies above a mixture that has elemental Te, so Te's chemical potential in it may be above the element's, which would raise the energy by as much."]}, "run_times": {"this_property": ["The learned potential PET-OMat, relaxations of a supercell with a vacancy (62 atoms, 1 defect position): 48 s on 16 vCPUs (AMD EPYC).", "r²SCAN+rVV10 relaxation in a fixed cell, 8 runs (4 k-points): from 37 s (63 atoms, 6 steps) to 1.8 min (62 atoms, spin-polarised, 9 steps) on 16 vCPUs (Intel Xeon), summing to 9.3 min.", "r²SCAN+rVV10 single point, 12 runs (62 atoms): from 19 s (4 k-points) to 61 s (4 k-points, spin-polarised) on 16 vCPUs (Intel Xeon), summing to 7.7 min.", "r²SCAN+rVV10 single point, 2 runs (7 atoms): 8 s (108 k-points) and 16 s (36 k-points) on 4 vCPUs.", "Together these used 4.8 vCPU-hours.", "Its runs, timed or not, include those on the perfect crystal, but not any shared ones behind its element's energy."]}}